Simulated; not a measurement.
{"formula": "Pb6B10O21", "space_group": "P-1", "property": "point defect", "of": {"defect": "interstitial Pb"}, "method": {"name": "r²SCAN supercell at one k-point, searched from several starting structures in PBEsol, relaxed in VASP, given its energies by single points in our DFT code, corrected for its size, and set against HSE06's band edges", "program": "VASP 6.6.1 for the supercells' structures, with our DFT code for their energies, our DFT code for the band edges and the permittivity, and pydefect 0.10.1 for the correction", "known_error": "This sort of defect wasn't checked systematically, but donors' levels deeper than 0.1 eV were 0.4 eV from measured ones on average, and anion vacancies' 0.6 eV; formation energies were 0.5 eV off for Schottky and Frenkel pairs, nearly all in halides, and a like calculation of neutral oxygen vacancies was 0.8 eV off. All those tests but the oxygen vacancies' had VASP's energies for the supercells, and not our DFT code's. The cells weren't relaxed again in our DFT code, which would usually change the energies only slightly. A capture's relaxation and emission peak are more sensitive to that."}, "notes": ["The remaining notes are on the crystal's structure and ground state.", "The gap in r²SCAN is typically 20 to 30% too narrow, by our tests.", "With spin–orbit coupling a gap in r²SCAN is usually too narrow, so it needn't be nearer the real one than the gap without."], "caution": "Some of these results are doubtful; see the notes after them.", "structure": {"cell": {"a": 6.848, "b": 7.007, "c": 11.185, "alpha": 82.92, "beta": 78.3, "gamma": 61.16}, "sites": [["Pb", "2i", 0.0344, 0.7608, 0.5898], ["Pb", "2i", 0.241, 0.2638, 0.064], ["Pb", "2i", 0.3438, 0.1433, 0.6986], ["B", "2i", 0.1674, 0.5344, 0.2979], ["B", "2i", 0.2179, 0.869, 0.9451], ["B", "2i", 0.2768, 0.8255, 0.2415], ["B", "2i", 0.4444, 0.5672, 0.796], ["B", "2i", 0.4727, 0.3291, 0.4272], ["O", "1a", 0, 0, 0], ["O", "2i", 0.0312, 0.4816, 0.7112], ["O", "2i", 0.1135, 0.7674, 0.2938], ["O", "2i", 0.2328, 0.0375, 0.2379], ["O", "2i", 0.2455, 0.4286, 0.4179], ["O", "2i", 0.2604, 0.6828, 0.8919], ["O", "2i", 0.3519, 0.4227, 0.2002], ["O", "2i", 0.3717, 0.6641, 0.6739], ["O", "2i", 0.3737, 0.9359, 0.9455], ["O", "2i", 0.4475, 0.7778, 0.471], ["O", "2i", 0.4989, 0.6697, 0.2001]], "relaxed_in": "r²SCAN", "starting_structure": "a measured one from the Crystallography Open Database"}, "values": {"host_band_gap_eV": 4.36, "stable_charges": [2, 1, 0, -1, -2], "transition_levels": [{"charges": "+2/+1", "above_valence_band_eV": 2.41, "below_conduction_band_eV": 1.95}, {"charges": "+1/0", "above_valence_band_eV": 2.48, "below_conduction_band_eV": 1.88}, {"charges": "0/-1", "above_valence_band_eV": 3.04, "below_conduction_band_eV": 1.32}, {"charges": "-1/-2", "above_valence_band_eV": 3.45, "below_conduction_band_eV": 0.91}], "formation_energy_with_fermi_level_at_valence_band_top_eV": {"+4": -1.48, "+3": -1.64, "+2": -1.82, "+1": 0.59, "0": 3.07, "-1": 6.11, "-2": 9.56}, "formation_energy_with_fermi_level_in_mid_gap_eV": 2.54, "growth_for_these_energies": {"favours_the_defect": "most", "chemical_potentials_from_elements_at_0_K_eV": {"Pb": 0.0}, "in_equilibrium_with": ["elemental Pb"]}, "opposite_growth": {"chemical_potentials_from_elements_at_0_K_eV": {"Pb": -1.54}, "in_equilibrium_with": ["O₂ gas at 1000 K and 1 bar", "solid Pb₂B₂O₅ from the Materials Project", "solid PbB₄O₇ from the Materials Project"], "adds_to_formation_energy_eV": 1.54}, "unpaired_electrons": {"+2": 0, "+1": 1, "0": 0, "-1": 1, "-2": 0}, "capture_of_a_carrier": {"charge_before": 1, "captures": "hole", "zero_phonon_line_eV": 2.41, "relaxation_energy_eV": 1.15, "mean_phonon_energy_meV": 33, "huang_rhys_factor": null, "classical_barrier_to_nonradiative_capture_eV": 0.34, "emission_peak_if_radiative_eV": 1.26, "emission_width_at_300_K_eV": 0.61}}, "ground_state": {"method": "r²SCAN", "program": "our DFT code", "energy_above_hull_meV_per_atom": 1, "magnetic_order": "none"}, "notes_on_the_results": {"notes": ["Charges from +4 to −2 were calculated, in a supercell of 111 atoms whose images lie 11.9 Å apart. There, at one mean-value k-point, away from Γ, VASP relaxed 19 defect structures with PBEsol, and then, with r²SCAN, the best at each charge that the defect held. A relaxation stops, often at its first step in the second functional, once it is predicted to gain under 4 meV more in the first or 8 meV in the second, and that gain is counted. One that runs out of steps may have up to 50 meV left. The size correction (after Kumagai and Oba) uses a static permittivity taken as 10.6 to 19.3 by axis. In our DFT code's perturbation theory with r²SCAN a polar vibration is too near zero in frequency to fix the permittivity, and that vibration is taken as real and very soft.", "Aligned by the mean electrostatic potential, HSE06's valence-band top lies 0.52 eV below r²SCAN's, and its conduction-band bottom 0.23 eV above r²SCAN's, whose gap is 3.62 eV with the supercell's settings. These values leave out spin–orbit coupling, which narrows the ground state's gap by 0.22 eV. Unless it is said below, a deep level stays put while those edges move, so its depth changes by that edge's shift.", "The formation energies and levels are from single points in our DFT code with r²SCAN, at the same k-point, on the structures that VASP relaxed: the perfect cell's and the defect's at charges of +4, +3, +2, +1, 0, −1 and −2. The elements' energies are our DFT code's too, as the chemical potentials are. The structures, the spins, the orbitals that decide which states count and the relaxation that follows a capture are VASP's. So are r²SCAN's own gap and band edges above, and the energy by which the perfect crystal traps a carrier, which therefore compares only roughly with the energies here.", "At a charge of +2, it has 6 O at 2.44 to 2.80 Å and 3 B at 2.73 to 2.95 Å. At a charge of +1, with one unpaired electron and 58% of the atoms' spin on two Pb, it has 4 O at 2.37 to 2.83 Å, and one Pb atom has moved 1.3 Å away from it. At a charge of 0, it has 3 O at 2.24 to 2.73 Å, and one Pb atom has moved 1.3 Å away from it. At a charge of −1, with one unpaired electron and 44% of the atoms' spin on one Pb, it has 2 O at 2.51 Å, 2 B at 2.75 Å and 1 Pb at 2.96 Å, and 2 O atoms have moved 0.7 Å away from it. At a charge of −2, it has 2 O at 2.56 Å, 2 B at 2.78 Å and 2 Pb at 2.96 Å, and 4 O atoms have moved 0.6 to 0.8 Å away from it.", "At a charge of +4 it or the atoms near it can rearrange, but the best such structure that was found misses being stable by 0.34 eV where it comes nearest: it has 4 O at 2.10 to 2.27 Å, and 2 Pb atoms have moved 0.8 to 1.0 Å away from it.", "These energies put the crystal 1 meV per atom above its competing phases of other formulas, which is within the functional's error, so it is taken as level with them, which narrows the chemical potentials' range or fixes them.", "At a charge of +1 the defect can capture a hole from the valence-band top, which frees 2.41 eV. The atoms then move, by 23.5 amu^½ Å in mass-weighted distance, and give 1.15 eV to phonons, so the emission peaks at 1.26 eV. Of that relaxation, 0.22 eV is the correction for the cell's size, mostly for the ions' polarisation beyond it. The motion and its forces are only those within the cell. By the forces that set off that motion, the phonons' mean energy is 33 meV, and so the Huang–Rhys factor is 35. That makes the band 0.46 eV wide at half its height in the cold, and 0.61 eV at 300 K. The two states' parabolas cross 0.34 eV up, which is the classical barrier to capture without light. Any error in HSE06's gap passes into these energies. Stiff modes rule the phonons' mean energy, and far softer ones the atoms' motion, so that Huang–Rhys factor can't be trusted. The hole is taken from its band's edge, though by this method it first traps itself in this crystal, by 0.44 eV, which would lower the zero-phonon line by as much. In our tests in GaN, this method's emission peaks were 0.15 to 0.9 eV too low.", "At a charge of −2 at least one starting structure didn't settle, or rearranged the whole cell, and is left out. At charges of −1 and −2, besides the usual starting structures, two of the structures began with this Pb in the void that it takes at a charge of 0, and one in another void that was used for the positive charges. At least one such run didn't settle, or rearranged the whole cell, and is left out. No such starting structure gave a lower state that holds its charge.", "O₂ is taken as no richer than at 1000 K and 1 bar, and all else is at 0 K. With the Fermi level less than 0.91 eV above the valence-band top its energy is below zero, so it would form until it had pushed the Fermi level back.", "The size correction reaches 2.8 eV, so the energy at a charge of +4 and +3 is less sure. The charge +1 is stable by only 0.03 eV, which is within this method's error, so it may not be stable at all. Each charge's spin was chosen at a k-point that splits degenerate levels, and in PBEsol unless another came close there, so a higher one may be the true one. Only its likeliest places were calculated, so a lower one may have been missed. Only the nearest neighbours are listed, so longer bonds may be left out. In such a compound of Pb, HSE06's gap may be too wide as well as too narrow, and the levels' depths err with it. The edges' error also passes into the formation energies of charged states, and of those with a shallow or localised carrier."]}, "run_times": {"this_property": ["Our DFT code, r²SCAN single point (37 atoms, 24 k-points): 6 s on 16 vCPUs (AMD EPYC).", "Our DFT code, HSE06 single point with band energies (37 atoms, 18 k-points, bands at 3 k-points): 3.5 min on 16 vCPUs (AMD EPYC).", "Our DFT code, r²SCAN single point with band energies (37 atoms, 48 k-points, bands at 4 k-points): 16 s on 16 vCPUs (AMD EPYC).", "Our DFT code, r²SCAN DFPT Γ-point phonons, permittivity and Born charges with their ground state (37 atoms, 24 k-points, further k-points of its own for the field's response): 2.1 min on 16 vCPUs (Intel Xeon).", "pydefect, finite-size charge corrections, 29 runs: 2 to 4 s each on 4 vCPUs, summing to 68 s.", "Our DFT code, r²SCAN single point, 8 runs (1 k-point): from 74 s (111 atoms) to 2.6 min (112 atoms, charged cell) on 4 vCPUs (Intel Xeon), summing to 13 min.", "Its runs, timed or not, include those on the perfect crystal, and any on an element, but not those behind its hull of competing phases."]}}